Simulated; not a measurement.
{"formula": "ScHf5Zn6", "space_group": "Immm", "property": "orbital make-up of the electronic states", "method": {"name": "r²SCAN, with Löwdin's projections of the states", "program": "our DFT code", "known_error": "In our tests on 61 crystals, our DFT code and VASP agreed within 0.05 eV on a centre and 1 point on a share nine times in ten, but another choice of orbitals often changes a share by 10 to 60% of itself, and typically moves a centre by 0.1 eV, or by 0.3 for an early metal's d and 0.7 for a metal's p."}, "notes": ["Our DFT code projects the states on free atoms' orbitals, made orthogonal by Löwdin's method, and our own script averages over energy, so counts and shares are approximate.", "A shell's centre is the mean energy of the middle 80% of its filled states, over all its element's atoms, and its marks are the means around their 10% and 90% points. Its count includes its share of the bonds, so a formally empty shell has one too.", "In our tests against measurement (in arXiv:1505.05245 and arXiv:2007.11150), r²SCAN put the d states of Zn and Cd 1.6 to 3.2 eV too high.", "Energies are from the Fermi level, and states are counted down to −17 eV. A shell may have gaps between its marks, so its centre is a mean and needn't be a level. Weight in a distant band can pull a mark far out, and the centre too.", "Densities of states are of both spins, and are converged to about 5%, except beside narrow peaks and in dips. Those at the Fermi level are averaged over about 0.1 eV, so beside a steep edge they take in its tail.", "The rest of the states lies in shells that aren't named, such as most elements' outer s, or in no orbital, as between the atoms. Most metals' empty p shells aren't projected on, so their neighbours' counts and shares take in part of that weight.", "The d shell of Sc is wide enough to take in part of the neighbours' states, so its weight in the filled states and at the Fermi level can be too high.", "These states are calculated without spin–orbit coupling, which would split Hf 5d."], "structure": {"cell": {"a": 4.646, "b": 6.57, "c": 13.937}, "sites": [["Sc", "2a", 0, 0, 0], ["Hf", "2d", 0.5, 0, 0.5], ["Hf", "4i", 0, 0, 0.3351], ["Hf", "4j", 0.5, 0, 0.1689], ["Zn", "4h", 0, 0.2559, 0.5], ["Zn", "8l", 0, 0.2475, 0.166]], "relaxed_in": "r²SCAN", "starting_structure": "a calculated one from the Alexandria database"}, "values": {"filled_shells": {"Sc 3d": {"electrons_per_atom": 2.2, "centre_eV": -1.65, "lower_mark_eV": -5.2, "upper_mark_eV": -0.2}, "Hf 5d": {"electrons_per_atom": 3.6, "centre_eV": -1.87, "lower_mark_eV": -5.4, "upper_mark_eV": -0.3}, "Zn 3d": {"electrons_per_atom": 9.9, "centre_eV": -7.33, "lower_mark_eV": -7.5, "upper_mark_eV": -7.1}}, "states_at_the_fermi_level_per_eV_per_atom": 0.53, "mean_states_per_eV_per_atom_in_ranges_from_the_fermi_level": {"−1.5 to 0 eV": 0.69, "−0.3 to 0 eV": 0.7, "0 to 0.3 eV": 0.34, "0 to 1.5 eV": 0.57}, "shares_at_the_fermi_level_percent": {"Hf 5d": 70, "Sc 3d": 16, "Zn 3d": 1, "the rest": 13}, "states_at_the_fermi_level_per_eV_per_atom_of_its_element": {"Sc 3d": 1.01, "Hf 5d": 0.89, "Zn 3d": 0.012}}, "ground_state": {"method": "r²SCAN", "program": "our DFT code", "energy_above_hull_meV_per_atom": 22, "magnetic_order": "none"}, "notes_on_the_results": {"notes": ["Within 1.5 eV of the Fermi level the density of states, per eV and atom and averaged over about 0.1 eV, is highest (1.13) at −0.55 eV. It stays above half of that from −0.88 to −0.03 eV. Within 1.5 eV of the Fermi level it is lowest (0.17) at +0.35 eV."]}, "run_times": {"this_property": ["Our DFT code, r²SCAN single point with density of states (12 atoms, 8×8×8 k-mesh, 15×15×15 k-mesh for the density of states): 69 s on 16 vCPUs (AMD EPYC)."]}}